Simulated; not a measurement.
{"formula": "Y2Ni3", "space_group": "Immm", "property": "Bader charges", "method": {"name": "r²SCAN, with Bader's analysis of the density", "program": "our DFT code", "known_error": "In our tests on over 100 crystals, our DFT code's and VASP's mean charges of an element differed by 0.01 e in the median, and by about 0.3 e at most, in perchlorates, where our DFT code's match a calculation with all the electrons."}, "notes": ["Sites are numbered by element in the order of the structure's list, and are given only where an element's atoms differ by 0.05 e or more.", "A Bader charge is not an oxidation state: in a salt it's usually smaller, and in an alloy it also counts how the atoms share the space.", "Our own script averages the atoms' charges, and gives any maximum of the density on a bond between two like atoms of a non-metal or metalloid to those atoms.", "Electrons between the atoms, as in an electride, count as an atom's unless the density has a maximum there."], "caution": "The crystal's structure or ground state is in some doubt; see the notes after the results.", "structure": {"cell": {"a": 4.172, "b": 5.042, "c": 8.238}, "sites": [["Y", "4i", 0, 0, 0.3039], ["Ni", "2b", 0, 0.5, 0.5], ["Ni", "4g", 0, 0.2507, 0]], "relaxed_in": "r²SCAN", "starting_structure": "a calculated one from the Alexandria database"}, "values": {"mean_charges_e": {"Y": 1.51, "Ni": -1.0}, "charges_of_unlike_sites_e": {"Ni1": -0.91, "Ni2": -1.05}, "mean_basin_volumes_Å3": {"Y": 15.8, "Ni": 18.3}}, "ground_state": {"method": "r²SCAN", "program": "our DFT code", "energy_above_hull_meV_per_atom": 31, "magnetic_order": "ferromagnetic", "kind_of_order_is_decided_in_this_method": false}, "notes_on_the_results": {"notes": ["The remaining notes are on the crystal's structure and ground state.", "Another structure of this formula, one built by analogy with a form of La₂Ni₃, in space group Cmce, lies 18 meV per atom below the crystal.", "The magnetic order is undecided, since the lowest states are too close to rank with confidence. DFT often gives a metal weak moments that the real one lacks, so this one's may not be real."]}, "run_times": {"this_property": ["Our DFT code, r²SCAN single point with Bader charges (5 atoms, 960 k-points, spin-polarised): 98 s on 4 vCPUs (AMD EPYC)."]}}